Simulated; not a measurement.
{"formula": "MgIrCuGa", "space_group": "F-43m", "property": "orbital make-up of the electronic states", "method": {"name": "r²SCAN, with Löwdin's projections of the states", "program": "our DFT code", "known_error": "In our tests on 61 crystals, our DFT code and VASP agreed within 0.05 eV on a centre and 1 point on a share nine times in ten, but another choice of orbitals often changes a share by 10 to 60% of itself, and typically moves a centre by 0.1 eV, or by 0.3 for an early metal's d and 0.7 for a metal's p."}, "notes": ["Our DFT code projects the states on free atoms' orbitals, made orthogonal by Löwdin's method, and our own script averages over energy, so counts and shares are approximate.", "A shell's centre is the mean energy of the middle 80% of its filled states, over all its element's atoms, and its marks are the means around their 10% and 90% points. Its count includes its share of the bonds, so a formally empty shell has one too.", "Energies are from the Fermi level, and states are counted down to −12 eV, or −17 for Ga 4s and Ga 4p. A shell may have gaps between its marks, so its centre is a mean and needn't be a level. Weight in a distant band can pull a mark far out, and the centre too.", "Densities of states are of both spins, and are converged to about 5%, except beside narrow peaks and in dips. Those at the Fermi level are averaged over about 0.1 eV, so beside a steep edge they take in its tail.", "The rest of the states lies in shells that aren't named, such as most elements' outer s, or in no orbital, as between the atoms. Most metals' empty p shells aren't projected on, so their neighbours' counts and shares take in part of that weight.", "These states are calculated without spin–orbit coupling, which would split Ir 5d."], "values": {"filled_shells": {"Ir 5d": {"electrons_per_atom": 8.4, "centre_eV": -2.82, "lower_mark_eV": -5.0, "upper_mark_eV": -1.3}, "Cu 3d": {"electrons_per_atom": 9.8, "centre_eV": -3.5, "lower_mark_eV": -4.5, "upper_mark_eV": -2.4}, "Ga 4s": {"electrons_per_atom": 1.3, "centre_eV": -7.73, "lower_mark_eV": -9.6, "upper_mark_eV": -3.3}, "Ga 4p": {"electrons_per_atom": 2.8, "centre_eV": -4.2, "lower_mark_eV": -6.8, "upper_mark_eV": -1.0}}, "states_at_the_fermi_level_per_eV_per_atom": 0.35, "mean_states_per_eV_per_atom_in_ranges_from_the_fermi_level": {"−1.5 to 0 eV": 0.34, "−0.3 to 0 eV": 0.32, "0 to 0.3 eV": 0.38, "0 to 1.5 eV": 0.31}, "shares_at_the_fermi_level_percent": {"Ir 5d": 41, "Ga 4p": 28, "Cu 3d": 8, "Ga 4s": 4, "the rest": 19}, "states_at_the_fermi_level_per_eV_per_atom_of_its_element": {"Ir 5d": 0.58, "Cu 3d": 0.11, "Ga 4s": 0.061, "Ga 4p": 0.4}}, "structure": {"cell": {"a": 6.075}, "sites": [["Mg", "4a", 0, 0, 0], ["Ir", "4c", 0.25, 0.25, 0.25], ["Cu", "4d", 0.75, 0.75, 0.75], ["Ga", "4b", 0.5, 0.5, 0.5]], "relaxed_in": "r²SCAN", "starting_structure": "a calculated one from the Open Quantum Materials Database"}, "ground_state": {"method": "r²SCAN", "program": "our DFT code", "energy_above_hull_meV_per_atom": 78, "magnetic_order": "none"}, "notes_on_the_results": {"notes": ["Within 1.5 eV of the Fermi level the density of states, per eV and atom and averaged over about 0.1 eV, is highest (0.52) at the lower end of that range. Within 1.5 eV of the Fermi level it is lowest (0.24) at the upper end of that range."]}, "run_times": {"this_property": ["Our DFT code, r²SCAN single point with density of states (4 atoms, 10×10×10 k-mesh, 19×19×19 k-mesh for the density of states): 17 s on 4 vCPUs (AMD EPYC)."]}}